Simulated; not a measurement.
{"formula": "MgAl2S4", "space_group": "Pnma", "property": "point defect", "of": {"defect": "Al vacancy", "site": ["Al", "4a", 0, 0, 0]}, "method": {"name": "HSE06 supercell at one k-point, with the atoms held where r²SCAN left them after a search in PBEsol, and corrected for its size", "program": "VASP 6.6.1, with our DFT code for the band gap and the permittivities, and pydefect 0.10.1 for the correction", "known_error": "This sort of defect wasn't checked systematically, but donors' levels deeper than 0.1 eV were 0.3 eV from measured ones on average, and anion vacancies' 0.5 eV; it binds localised holes less deeply than our study in r²SCAN, by up to 2 eV in the widest gaps."}, "notes": ["The remaining notes are on the crystal's structure and ground state.", "The gap in r²SCAN is typically 20 to 30% too narrow, by our tests."], "caution": "Some of these results are doubtful; see the notes after them.", "structure": {"cell": {"a": 12.549, "b": 7.234, "c": 5.925}, "sites": [["Mg", "4c", 0.2347, 0.25, 0.4979], ["Al", "4a", 0, 0, 0], ["Al", "4c", 0.4149, 0.25, 0.91], ["S", "4c", 0.0739, 0.25, 0.7711], ["S", "4c", 0.4158, 0.25, 0.2868], ["S", "8d", 0.158, 0.5048, 0.2396]], "relaxed_in": "r²SCAN", "starting_structure": "a measured one from the Crystallography Open Database"}, "values": {"stable_charges": null, "transition_levels": null}, "ground_state": {"method": "r²SCAN", "program": "our DFT code", "energy_above_hull_meV_per_atom": 0, "magnetic_order": "none"}, "notes_on_the_results": {"notes": ["Charges from +3 to −3 were calculated, in a supercell of 112 atoms whose images lie 13.9 Å apart. There, at one mean-value k-point, away from Γ, VASP relaxed 55 defect structures with PBEsol, and then, with r²SCAN, the best at each charge that the defect held. A relaxation stops, often at its first step in the second functional, once it is predicted to gain under 4 meV more in the first or 8 meV in the second, and that gain is counted. One that runs out of steps may have up to 50 meV left. The size correction (after Kumagai and Oba) uses a static permittivity of 9.3 to 10.1 by axis. Of two sites it is on the one that is lowest at a charge of −3, by 0.21 eV in PBEsol. Its other charges were started only there, and on another site its levels may differ.", "VASP then ran HSE06 on seven of the defect's structures and on the perfect cell, with the atoms held. Those are the states that were stable in r²SCAN or might become so, and the hybrid hasn't tested any other charge. The valence-band top is the perfect cell's highest level, moved by r²SCAN's step from its k-point to the true top, and the gap of 4.1 eV is HSE06's by our DFT code.", "Its levels in HSE06 aren't settled, since not every run finished soundly.", "Counting from the valence-band top, the study from r²SCAN's energies, in the same gap, has (+3/+2) at 0.56 eV; (+2/+1) at 0.87 eV; (+1/−1) unsettled at 1.14 eV; (−1/−2) unsettled at 1.87 eV; (−2/−3) at 2.26 eV. That study's energy at a charge of −2 isn't plain r²SCAN's, whose self-interaction tends to spread a carrier. The trapped hole's energy is taken from its orbital, as calculated in the same structure without that carrier. Not all of that study's levels are settled.", "These further numbers aren't settled. By HSE06's own states, at +3, +2, +1, −1, −2 and −3, (+3/+2) lies 0.61 eV above the valence-band top, (+2/+1) lies 0.67 eV above the valence-band top, (+1/−1) lies 1.12 eV above the valence-band top, the metastable (−2/−3) lies 1.82 eV above the valence-band top and (−1/−3) lies 1.95 eV below the conduction-band bottom.", "The remaining notes are on the crystal's structure and ground state.", "Only estimates put some other structures of this formula higher, so one may still be lower. They rest on stored DFT results in ABINIT's r²SCAN, shifted by a fit to the scale of our DFT code's r²SCAN. Only the shift depends on structures that a learned potential relaxed."]}, "run_times": {"this_property": ["Our DFT code, r²SCAN single point (28 atoms, 16 k-points): 13 s on 4 vCPUs (AMD EPYC).", "Our DFT code, HSE06 single point with band energies (28 atoms, 18 k-points, bands at 4 k-points): 3.2 min on 16 vCPUs (AMD EPYC).", "Our DFT code, r²SCAN single point with band energies (28 atoms, 40 k-points, bands at 4 k-points): 18 s on 4 vCPUs (AMD EPYC).", "Our DFT code, r²SCAN DFPT Γ-point phonons, permittivity and Born charges with their ground state (28 atoms, 16 k-points, further k-points of its own for the field's response): 67 s on 16 vCPUs (AMD EPYC).", "pydefect, finite-size charge corrections, 76 runs: 2 to 9 s each on 4 vCPUs, summing to 3.1 min.", "Its runs, timed or not, include those on the perfect crystal, and the semilocal search for the defect's structures."]}}